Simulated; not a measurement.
{"formula": "TlPb2Cl5", "space_group": "P2_1/c", "property": "effective masses", "method": {"name": "r²SCAN+rVV10 without spin–orbit coupling or phonons, as the bare bands' conductivity masses, averaged over each edge's carriers at 300 K", "program": "The DFT code and BoltzTraP2 26.3.1", "known_error": "Without spin–orbit coupling, masses in compounds of Tl, Pb, Bi, Po or At can be far off, and in our tests on two lead chalcogenides were about four times the measured ones or more."}, "notes": ["A carrier's mass is the harmonic mean over directions.", "The distance to the next band is the least at one k-point, among the states within 0.1 eV of the edge.", "Spin–orbit coupling on its heavy atoms can change the masses markedly.", "The remaining notes are on the crystal's structure and ground state.", "Without spin–orbit coupling, the gap in r²SCAN+rVV10 of a halide of Tl or Pb is typically about 10% too narrow.", "With spin–orbit coupling a gap in r²SCAN+rVV10 is usually too narrow, so it needn't be nearer the real one than the gap without."], "caution": "The crystal's structure or ground state is in some doubt; see the notes after the results.", "values": {"electron_mass_mₑ": 0.84, "electron_masses_by_direction_mₑ": {"along a": 0.53, "along c": 0.81, "along b": 2.1}, "electron_density_of_states_mass_mₑ": 1.1, "effective_density_of_conduction_states_at_300_K_per_cm3": 2.9e+19, "conduction_bottom_at": "Γ", "distance_to_the_next_conduction_band_eV": 0.08, "hole_mass_mₑ": 1.7, "hole_masses_by_direction_mₑ": {"at 7° from [101]": 1.4, "at 11° from [10−1]": 1.6, "along b": 2.2}, "hole_density_of_states_mass_mₑ": 1.6, "effective_density_of_valence_states_at_300_K_per_cm3": 5e+19, "valence_top_at": "Γ", "distance_to_the_next_valence_band_eV": 0.0}, "structure": {"cell": {"a": 8.915, "b": 7.851, "c": 12.4, "beta": 90.19}, "sites": [["Tl", "4e", 0.0109, 0.0526, 0.1666], ["Pb", "4e", 0.2464, 0.569, 0.0069], ["Pb", "4e", 0.495, 0.5167, 0.3244], ["Cl", "4e", 0.0422, 0.1777, 0.4167], ["Cl", "4e", 0.2692, 0.6868, 0.7766], ["Cl", "4e", 0.2763, 0.1556, 0.6886], ["Cl", "4e", 0.2787, 0.5389, 0.5011], ["Cl", "4e", 0.4572, 0.167, 0.4041]], "relaxed_in": "r²SCAN+rVV10", "starting_structure": "a calculated one from the Materials Project"}, "ground_state": {"method": "r²SCAN+rVV10", "program": "dft", "energy_above_hull_meV_per_atom": 0, "magnetic_order": "none"}, "notes_on_the_results": {"notes": ["The remaining notes are on the crystal's structure and ground state.", "The ground state's band edges weren't searched for again with spin–orbit coupling, so its gap with that may be too wide."]}, "run_times": {"this_property": ["r²SCAN+rVV10 single point with band energies, 6 runs (32 atoms, 18 k-points): from 17 s (bands at 21 k-points) to 1.7 min (bands at 320 k-points) on 16 vCPUs (AMD EPYC), summing to 5.9 min.", "BoltzTraP2, band interpolation and Boltzmann transport (32 atoms, 11 bands, 452 irreducible k-points): 10 s on 4 vCPUs (AMD EPYC).", "Together these used 95 vCPU-minutes."]}}